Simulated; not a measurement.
{"formula": "SrHfPt", "space_group": "P4/nmm", "property": "surface energy and work function", "of": {"face": "(1 0 3)", "termination": "Sr, with Pt (out of HfPt) at 0.15 Å, Hf (out of HfPt) at 1.30 Å and Sr at 2.18 Å beneath it as cut"}, "method": {"name": "r²SCAN on a slab", "program": "dft", "known_error": "In our r²SCAN tests, work functions were 0.2 eV too low on average and up to 0.7 (37 faces of 16 crystals), and five elements' mean surface energies within 21% of measurement; compounds' are untested."}, "notes": ["The surface stress is rough: in our test on one face of a metal, it went from 0.8 to 1.9 N/m with the mesh and the thickness.", "The cut isn't flat, but goes round some atoms.", "The slab is bare and stoichiometric. A learned potential (PET-OMat) chose its cut and starting positions, from which r²SCAN relaxed it, with its middle held. A reconstruction may have been missed, and no other thickness was tried.", "The values leave out spin–orbit coupling."], "values": {"surface_energy_J_per_m2": 0.92, "work_function_eV": 2.66, "tensile_surface_stress_averaged_over_directions_N_per_m": 0.6, "outer_atoms_move_out_from_slab_middle_A": {"Sr": -0.01}}, "structure": {"origin_choice": 2, "cell": {"a": 4.691, "c": 7.403}, "sites": [["Sr", "2c", 0.25, 0.25, 0.365], ["Hf", "2a", 0.75, 0.25, 0], ["Pt", "2c", 0.25, 0.25, 0.825]], "relaxed_in": "r²SCAN", "starting_structure": "a calculated one from the Alexandria database", "slab": {"atoms": 30, "thickness_A": 10.9, "surface_cell": {"a": 4.69, "b": 15.9, "gamma": 90.0}}}, "ground_state": {"method": "r²SCAN", "program": "dft", "energy_above_hull_meV_per_atom": 24, "magnetic_order": "none"}, "notes_on_the_results": {"notes": ["The cut breaks 13.4 Sr–Pt (3.41 to 3.60 Å), 13.4 Sr–Sr (3.87 Å), 2.7 Hf–Hf (3.32 Å), 2.7 Hf–Pt (2.68 Å) and 2.7 Sr–Hf (3.58 Å) bonds per nm², for the two new faces together.", "Another cut of this face gives 0.92 J/m²."]}, "run_times": {"this_property": ["The learned potential PET-OMat, first guess at the structure, which DFT may not use (6 atoms): 7 s on 4 vCPUs (Intel Xeon).", "The learned potential PET-OMat, screening and relaxations of candidate slabs, 3 runs (at most 112 atoms): from 38 s (1 face) to 2.3 min (12 faces) on 16 vCPUs, summing to 4.1 min.", "r²SCAN relaxation in a fixed cell, 5 runs (cell with vacuum): from 13 s (12 atoms, 64 k-points, 4 steps) to 2.5 min (30 atoms, 24 k-points, 6 steps) on 16 vCPUs, summing to 7.1 min.", "r²SCAN single point, 4 runs: from 33 s (6 atoms, 1,296 k-points) to 2.5 min (6 atoms, 1,440 k-points) on 4 vCPUs (Intel Xeon), summing to 5.9 min.", "r²SCAN single point, 4 runs (30 atoms, cell with vacuum): from 40 s (60 k-points) to 57 s (48 k-points) on 16 vCPUs (AMD EPYC), summing to 3.5 min.", "Together these used 4.3 vCPU-hours.", "These runs were for 5 cuts of its faces together."]}}